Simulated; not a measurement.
{"formula": "La3Ta2O2N5", "space_group": "I4/mmm", "property": "band gap", "method": {"name": "HSE06, without phonons or spin–orbit coupling, but for the values that name the coupling", "program": "dft", "known_error": "In our tests on 150 semiconductors to which it gave 1 to 4 eV, HSE06 missed the measured gap by 0.3 eV on average, and was up to about 1 eV too narrow in ionic ones."}, "notes": ["The change that spin–orbit coupling makes to the gap is from HSE06 made self-consistent with it.", "Coordinates of k are in the reciprocal axes of the conventional cell."], "values": {"band_gap_eV": 1.28, "gap_type": "indirect", "valence_top_at": "zone-boundary point k = (0.5, 0.5, 0)", "conduction_bottom_at": "Γ", "least_direct_gap_eV": 1.42, "least_direct_gap_at": "zone-boundary point k = (0, 0, 1)", "band_gap_with_spin_orbit_eV": 1.25, "gap_type_with_spin_orbit": "indirect, but nearly direct", "least_direct_gap_with_spin_orbit_eV": 1.27}, "structure": {"cell": {"a": 4.069, "c": 20.657}, "sites": [["La", "2a", 0, 0, 0], ["La", "4e", 0, 0, 0.1819], ["Ta", "4e", 0, 0, 0.404], ["O", "4e", 0, 0, 0.2958], ["N", "2b", 0, 0, 0.5], ["N", "8g", 0, 0.5, 0.104]], "relaxed_in": "r²SCAN", "starting_structure": "a calculated one from the Alexandria database"}, "ground_state": {"method": "r²SCAN", "program": "dft", "energy_above_hull_meV_per_atom": 24, "band_gap_eV": 0.83, "band_gap_with_spin_orbit_eV": 0.75, "magnetic_order": "none"}, "run_times": {"this_property": ["HSE06 single point with band energies, 2 runs (12 atoms): 7 s (25 k-points, bands at 2 k-points) and 29 s (147 k-points, bands at 5 k-points) on 16 vCPUs (Intel Xeon).", "HSE06 single point (12 atoms, 147 k-points): 21 s on 16 vCPUs (Intel Xeon).", "HSE06+SOC single point with band energies (12 atoms, 25 k-points, bands at 2 k-points): 27 s on 16 vCPUs (AMD EPYC).", "Together these used 22 vCPU-minutes."]}}